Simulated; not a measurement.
{"formula": "MnCo2", "space_group": "P-3m1", "property": "optical response and colour of a metal", "method": {"name": "r²SCAN", "program": "dft", "known_error": "In our tests on 21 metals, its reflectance near 633 nm missed the measured one by 4 percentage points in the median, but by 19 to 28 in copper, TiN and AuAl₂, and in an earlier test by 38 in VN."}, "notes": ["The spectrum is that of independent particles, without local fields or spin–orbit coupling. The free electrons' damping isn't calculated, but taken as 0.1 eV. The transitions between bands are smeared by 0.1 eV, and their lifetimes, which would smooth peaks and dips, are left out.", "A reflectance is a flat surface's at normal incidence, and the colour is that of its mirror reflection in daylight. They and ε are means over polarisations. The film is free-standing and has that mean ε, and the sunlight is AM1.5G. The sphere is far smaller than the wavelength, and a value for a range is a mean over photon energy.", "These are the figures of the magnetic order that is given, and can change much with that order. The plasma energy and colour can be far off if the moments are false.", "The lowest plasmon is taken as the first energy at which ε₁ rises through zero with an ε₂ under 2, or under 5 if that zero is sharp. The strongest peak of energy loss can lie far higher. Over 8 eV ε₁ often grazes zero, so the plasmon can be many eV wide, and another zero could have counted. Its energy hasn't been tested against measurement.", "The remaining notes are on the crystal's structure and ground state.", "r²SCAN puts the magnetic metals Cr, Fe and Co too low in energy beside many of their compounds, so one that has been made can seem unstable, most of all where that element is among its competing phases.", "r²SCAN can give a metal moments that are too large, or that the real one lacks, and can choose the wrong order.", "r²SCAN's large moments on Mn made several metals' volumes over 5% too large in our tests."], "caution": "The crystal's structure or ground state is in some doubt; see the notes after the results.", "values": {"unscreened_plasma_energy_of_free_electrons_eV": 6.25, "polarisation_of_plasmon_and_onset": "none, as they are those of the mean ε", "lowest_plasmon_eV": 15.58, "interband_onset_eV": null, "reflectance_percent": {"450 nm": 53, "550 nm": 55, "633 nm": 57, "650 nm": 58}, "permittivity_at_633_nm": {"ε1": -4.4, "ε2": 17}, "interband_ε2": {"0.5 eV": 52, "0.75 eV": 27, "1 eV": 24, "1.25 eV": 21, "1.5 eV": 21, "2 eV": 17, "3 eV": 14, "5 eV": 7.6}, "plasmonic_quality_−ε1/ε2_at_633_nm": 0.25, "colour_CIELAB": {"L*": 79, "a*": 0, "b*": 1, "C*": 1}, "sunlight_absorbed_by_an_opaque_piece_percent": 35, "daylight_through_a_10_nm_film_percent": 25, "width_of_hyperbolic_range_eV": 0.0, "absorption_of_a_small_sphere_in_water_um2_per_um3": {"400 to 700 nm": 16, "700 to 1350 nm": 5.3}, "mean_interband_ε2_from_800_to_2500_nm": 26}, "structure": {"cell": {"a": 4.022, "c": 2.535}, "sites": [["Mn", "1a", 0, 0, 0], ["Co", "2d", "1/3", "2/3", 0.3563]], "relaxed_in": "r²SCAN", "starting_structure": "a calculated one from the Alexandria database"}, "ground_state": {"method": "r²SCAN", "program": "dft", "energy_above_hull_meV_per_atom": 108, "magnetic_order": "ferromagnetic"}, "notes_on_the_results": {"notes": ["The free electrons' plasma energy is 6.25 eV (6.3 across c and 6.2 along c). The mean ε₁ first rises through zero at 8.75 eV, but with an ε₂ of 2.4 that is too damped to count as a plasmon. With such a loss a zero counts only if its width is under a fifth of its energy, and this one's width is 2.22 eV. The lowest zero that is sharp, or has little loss, is the plasmon at 15.58 eV.", "The mean ε₂ of the transitions between bands is already over 1 at 0.3 eV, the lowest energy that is looked at, so no onset is given. A clear window, in which it stays under 1 just above the plasmon, is looked for only where the plasmon lies under 5 eV.", "At 633 nm, depending on the polarisation, it reflects 56% across c and 59% along c, a contrast of 4 points by the unrounded values.", "The absorption of a small sphere of it in water has no strong, clear peak between 0.5 and 5 eV, but rises to 69 μm² per μm³ by 5 eV. The sphere's plasmon needs ε₁ near −3.5 and a small ε₂.", "From 7.31 eV to 7.71 eV, ε₁ is negative for one polarisation and positive for another. But to count as hyperbolic it has to be larger in size than ε₂ in both, and no such range is 0.05 eV wide. Within that stretch it comes nearest at 7.48 eV, where ε is 0.27 + 3.4i across c and −0.69 + 3.0i along c.", "The remaining notes are on the crystal's structure and ground state.", "The crystal lies 108 meV per atom above another structure of this formula, one from our own calculations in space group Cmmm."]}, "run_times": {"this_property": ["r²SCAN single point with independent-particle optics (3 atoms, 6,561 k-points, 28 empty bands, spin-polarised): 9.1 min on 4 vCPUs (AMD EPYC)."]}}